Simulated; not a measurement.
{"formula": "Ba2LaTaO6", "space_group": "P2_1/c", "property": "surface energy and band edges", "of": {"face": "(0 0 1)", "terminations": ["2 O, with LaTa at 0.34 Å beneath it as cut", "O, with 2 Ba at 0.20 Å beneath it as cut"]}, "method": {"name": "r²SCAN on a slab, with HSE06 for the band edges that are marked so", "program": "dft", "known_error": "In our tests on ten faces, ionisation energies were on average 0.4 eV off in HSE06 and 0.8 in r²SCAN, and up to 1.1 and 1.7 too low (MgO), and seven faces' affinities 0.3 and 0.4 eV off on average, and up to 0.9 and 1.2; the surface energy is untested."}, "notes": ["The band edges are the crystal's own, and leave out the face's states in the gap, which either side may hold.", "The cut breaks 18.6 Ba–O (2.76 to 3.35 Å), 2.7 La–O (2.39 Å) and 2.7 Ta–O (2.00 Å) bonds per nm², besides 2.7 Ba–O (3.44 Å) contacts, for the two new faces together.", "The slab's two sides differ, so its energy and stress are their means, and any pair of numbers is in the order of the terminations.", "The slab is bare and stoichiometric. A learned potential (PET-OMat) chose its cut and starting positions, from which r²SCAN relaxed it, with its middle held. A reconstruction may have been missed.", "The values leave out spin–orbit coupling.", "The remaining notes are on the crystal's structure and ground state.", "In a wide-gap oxide of Ti, V, Nb, Ta, Mo or W, the gap in r²SCAN is typically 0 to 15% below the measured edge of absorption, by our tests."], "structure": {"cell": {"a": 6.165, "b": 6.097, "c": 10.537, "beta": 125.15}, "sites": [["Ba", "4e", 0.2585, 0.0067, 0.752], ["La", "2a", 0, 0, 0], ["Ta", "2d", 0.5, 0, 0.5], ["O", "4e", 0.2029, 0.0045, 0.2737], ["O", "4e", 0.3053, 0.7222, 0.0387], ["O", "4e", 0.3227, 0.2395, 0.5391]], "relaxed_in": "r²SCAN", "starting_structure": "a calculated one from the Materials Project", "slab": {"atoms": 60, "thickness_A": 25.8, "surface_cell": {"a": 6.1, "b": 6.16, "gamma": 90.0}}}, "values": {"mean_surface_energy_J_per_m2": 0.93, "ionisation_energy_eV": [5.27, 4.01], "electron_affinity_eV": [1.14, -0.11], "ionisation_energy_hse06_eV": [5.9, 4.69], "electron_affinity_hse06_eV": [0.78, -0.42], "filled_surface_states_above_valence_top_eV": 0.52, "mean_tensile_surface_stress_averaged_over_directions_N_per_m": 1.4, "outer_atoms_move_out_from_slab_middle_A": [{"O": {"least": -0.44, "greatest": -0.01}}, {"O": -0.1}]}, "ground_state": {"method": "r²SCAN", "program": "dft", "energy_above_hull_meV_per_atom": 0, "magnetic_order": "none"}, "run_times": {"this_property": ["The learned potential PET-OMat, first guess at the structure, which DFT may not use (20 atoms): 9 s on 4 vCPUs (AMD EPYC).", "The learned potential PET-OMat, screening and relaxations of candidate slabs, 3 runs (at most 128 atoms): from 85 s (1 face) to 8.2 min (14 faces) on 16 vCPUs, summing to 12 min.", "r²SCAN relaxation in a fixed cell, 6 runs (cell with vacuum): from 21 s (40 atoms, 6 k-points, 9 steps) to 1.8 min (120 atoms, 4 k-points, 10 steps) on 16 vCPUs (AMD EPYC), summing to 5.4 min.", "r²SCAN single point, 8 runs (cell with vacuum): from 15 s (40 atoms, 12 k-points) to 71 s (120 atoms, 6 k-points) on 16 vCPUs, summing to 4.7 min.", "r²SCAN single point, 5 runs: from 15 s (20 atoms, 48 k-points) to 25 s (40 atoms, 4 k-points, cell with vacuum) on 4 vCPUs (AMD EPYC), summing to 99 s.", "r²SCAN single point with band energies, 3 runs (cell with vacuum): from 72 s (60 atoms, 12 k-points, bands at 20 k-points) to 2.8 min (120 atoms, 6 k-points, bands at 17 k-points) on 16 vCPUs (AMD EPYC), summing to 6.0 min.", "r²SCAN single point with band energies, 2 runs (20 atoms, bands at 1 k-point): 9 s (18 k-points) and 12 s (24 k-points) on 4 vCPUs (AMD EPYC).", "HSE06 single point with band energies (20 atoms, 18 k-points, bands at 4 k-points): 34 s on 16 vCPUs (Intel Xeon).", "HSE06 single point, 3 runs (cell with vacuum): from 31 s (40 atoms, 4 k-points) to 88 s (80 atoms, 2 k-points) on 16 vCPUs (AMD EPYC), summing to 2.7 min.", "Together these used 8.5 vCPU-hours.", "These runs were for 3 cuts of its faces together."]}}